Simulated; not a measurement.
{"material": "amorphous SiO₂/largely crystalline HfO₂ with an oxide layer of 75% Ti and 25% Ce", "family": "dipole layers between amorphous silica and largely crystalline hafnia", "design": {"dopant": "Ti", "codopant": "Ce", "share": 25}, "added_cations_1e14_per_cm2": {"Ce": 1.81, "Ti": 5.44}, "method": "Learned potentials made this structure. NEP89 quenched the two films, and PET-MAD relaxed them, and then, with every mass set to 25 u, melted the middle of the stack at 5000 K, held it at 3200 K for 4.5 ps, cooled it to 1400 K in 9 ps and then to 100 K, and relaxed it. r²SCAN at 500 eV (PAW, Γ point, dipole correction) then relaxed it for up to 12 steps, towards 0.12 eV/Å. Atoms tagged 0 stayed where the potentials put them, and those tagged 2 moved as one body. The undoped stacks' and crystalline oxides' values were calculated beforehand in the DFT code, with the same PAW files. A threshold shift is the vacuum step of a blank, which is the same stack with a layer of HfO₂, less this stack's.", "check_against_measurements": "This method missed its check: for six elements, differences between mean shifts were 0.32 V off, where 0.25 was allowed and predicting no change gives 0.44. That supports a large change's direction, and not its size. The other quantities are unchecked. No measured shift was compared for Ce. Measured with Ti alone, in other stacks: about +0.25 V for 1 nm of its oxide (Maeng et al., Applied Physics Letters 96, 082905, 2010).", "limits": "There is no silicon channel, gate metal or fixed charge, and the layer was put at the interface by hand. The potentials have no explicit long-range electrostatics. PET-MAD's energies favour large dipoles more than r²SCAN's do, so it probably exaggerates differences between layers. The slab's free faces can set its gap. The melt's height is fixed by an assumed volume for each oxide, which the added thickness mostly repeats.", "note": "This is one small glass. Its step scatters from glass to glass by 0.6 to 1.2 V, depending on the layer, so only the mean of many is a prediction. A state's shares are as the DFT code divides it among the atoms, and another division would give other shares.", "zero_of_the_shifts": "The blank only adds HfO₂ to HfO₂, which should shift nothing, yet its vacuum step lies 0.26 ± 0.05 V from that of the stack with no layer, for an unknown cause. So the zero of these shifts is unsure by about that much, and those from the blank were mostly more negative than the measured ones.", "threshold_shift_of_all_cells_V": {"mean": -0.278, "standard_error": 0.061, "cells": 122, "mean_from_the_stack_with_no_layer": -0.015}, "r2SCAN": {"vacuum_step_hafnia_less_silica_eV": -0.655, "slab_gap_eV": 0.816, "highest_filled_state_shares": {"O": 0.95, "Si": 0.0, "Hf": 0.05, "Ce": 0.0, "Ti": 0.0}, "lowest_empty_state_shares": {"O": 0.04, "Si": 0.0, "Hf": 0.0, "Ce": 0.96, "Ti": 0.0}, "threshold_shift_V": -1.122, "largest_force_left_eV_per_angstrom": 0.105, "dopants": {"Ce": {"effective_coordination_number": 4.38, "oxygen_bond_angstrom": 2.205, "share_of_its_oxygens_on_Si": 0.22, "share_of_its_oxygens_on_Hf": 0.44}, "Ti": {"effective_coordination_number": 3.95, "oxygen_bond_angstrom": 1.828, "share_of_its_oxygens_on_Si": 0.26, "share_of_its_oxygens_on_Hf": 0.65}}, "Si_O_Si_bridges": 42, "oxygens_on_one_Si": 12, "O_O_bonds": 0}, "structure_from_the_learned_potentials": {"cell_angstrom": [10.5, 10.5, 30.0], "elements": "O O Si O Si Si Si O O O O Si O O O O O O O Si O Si O Si O Si Si O O Si O Si O O O O O Si O O Si O Si Si O O Si O O O O Si Si O O O Si O Si O O O O O O O O Si O Si Si O O O O O Hf O O Hf Hf Hf O O Hf O O O O O Hf O O Hf Hf Hf Hf O O O O O Hf O Hf O O O Hf O O O O O O O Hf Hf Hf Hf Hf O Hf Hf O O O O O O Hf O O Hf O O O Hf O O Hf O O O O Ce O O O O O Ti O O Ti O O O O Ce O O Ti O Ti Ti O Ti", "tags": "101011100100100101101010100100100100001110111010000001001110011101100010112121111111211222211212121111211221211222221111112121111111211112211111111111111111111111111111", "positions_angstrom": [[3.459, 1.386, 10.291], [4.858, 1.587, 7.876], [4.844, 6.694, 9.751], [4.294, 5.002, 6.955], [10.08, 1.147, 11.075], [2.782, 0.57, 11.519], [2.091, 5.75, 16.875], [9.667, 4.363, 6.359], [8.791, 8.791, 8.502], [1.139, 0.67, 11.387], [9.619, 6.216, 8.022], [8.195, 3.984, 6.98], [3.914, 5.581, 10.465], [8.882, 0.385, 5.408], [7.023, 5.058, 6.624], [10.132, 2.62, 10.379], [2.601, 3.229, 6.143], [2.988, 1.129, 13.055], [7.328, 5.509, 12.838], [2.325, 1.642, 6.244], [8.231, 0.425, 17.893], [7.65, 1.052, 6.254], [3.421, 9.599, 11.463], [9.894, 7.629, 8.759], [3.457, 0.726, 15.756], [5.708, 5.776, 7.211], [1.197, 8.036, 6.483], [1.295, 5.821, 10.996], [0.794, 8.129, 8.08], [0.125, 5.529, 6.929], [5.283, 7.748, 10.916], [8.999, 10.402, 8.508], [2.305, 1.253, 7.847], [3.124, 7.19, 12.35], [0.942, 1.291, 5.501], [7.701, 0.554, 7.806], [5.988, 5.991, 8.799], [3.509, 1.893, 8.754], [5.272, 3.573, 12.37], [5.091, 8.73, 13.382], [2.771, 5.797, 11.597], [0.524, 9.231, 5.63], [3.995, 1.404, 14.383], [4.247, 8.334, 12.065], [9.354, 0.965, 12.517], [8.339, 3.732, 8.576], [4.899, 5.349, 15.691], [3.242, 3.494, 8.763], [4.696, 9.592, 7.32], [5.389, 7.23, 6.55], [7.774, 2.646, 6.201], [4.857, 0.524, 6.618], [4.173, 8.086, 7.227], [9.323, 5.074, 10.671], [3.883, 7.493, 8.721], [3.593, 0.827, 5.635], [8.872, 3.639, 10.11], [8.975, 0.066, 15.14], [10.266, 6.24, 11.252], [1.544, 5.079, 7.589], [6.196, 0.616, 5.72], [4.673, 5.517, 14.087], [3.418, 5.11, 16.273], [9.998, 7.548, 10.35], [0.556, 6.672, 5.862], [9.243, 0.243, 10.048], [9.914, 6.639, 12.768], [10.387, 0.167, 5.988], [2.803, 8.039, 6.367], [2.924, 4.26, 7.358], [4.15, 4.133, 13.374], [10.269, 0.291, 7.598], [5.104, 2.729, 21.086], [8.517, 0.959, 21.767], [6.116, 4.504, 22.768], [10.221, 8.545, 16.506], [1.841, 6.25, 23.745], [5.065, 6.259, 21.318], [8.767, 5.743, 15.335], [1.672, 6.287, 20.064], [7.857, 3.696, 16.123], [3.518, 1.074, 17.864], [7.576, 8.21, 14.079], [8.505, 8.029, 21.791], [9.526, 1.001, 23.523], [8.359, 5.066, 17.732], [9.967, 2.756, 19.001], [6.114, 1.003, 22.776], [8.312, 2.751, 23.87], [3.171, 8.002, 23.707], [7.004, 6.256, 22.15], [5.371, 0.652, 18.643], [0.524, 8.043, 20.6], [1.841, 9.747, 23.749], [4.086, 8.01, 21.834], [7.005, 2.752, 22.151], [1.505, 2.797, 20.043], [8.31, 6.246, 23.866], [7.754, 6.335, 20.104], [7.692, 3.091, 11.064], [0.662, 0.525, 16.485], [10.144, 9.76, 18.946], [9.528, 4.502, 23.51], [2.575, 9.848, 21.893], [6.6, 6.389, 18.337], [3.167, 1.0, 23.696], [0.09, 2.744, 22.807], [1.336, 2.684, 15.028], [7.004, 9.754, 22.154], [6.214, 9.563, 16.125], [2.613, 6.23, 21.92], [8.31, 9.748, 23.876], [0.089, 6.249, 22.81], [0.088, 9.747, 22.818], [6.114, 8.003, 22.777], [0.801, 4.497, 24.583], [4.052, 4.51, 21.773], [4.065, 0.984, 21.824], [6.563, 9.688, 18.233], [9.04, 4.455, 19.725], [9.765, 6.569, 16.941], [5.868, 4.713, 19.033], [9.526, 8.002, 23.519], [9.155, 8.055, 19.837], [3.169, 4.503, 23.695], [5.656, 8.028, 18.775], [1.863, 2.344, 18.075], [3.036, 0.984, 19.937], [5.485, 0.935, 13.959], [7.648, 2.72, 20.147], [1.815, 8.99, 16.134], [5.07, 9.761, 21.325], [0.801, 1.002, 24.592], [9.118, 1.03, 19.781], [0.528, 0.993, 20.522], [0.421, 4.549, 20.466], [2.962, 8.053, 20.162], [1.84, 2.749, 23.743], [0.8, 7.996, 24.59], [7.674, 9.709, 20.077], [1.665, 9.7, 19.959], [2.892, 4.442, 20.102], [8.503, 4.515, 21.748], [2.596, 2.678, 21.89], [9.505, 2.56, 16.205], [7.355, 10.488, 13.887], [5.689, 6.689, 16.259], [2.367, 9.733, 17.993], [2.801, 4.518, 12.586], [1.342, 9.61, 14.305], [7.652, 2.922, 14.131], [0.688, 2.837, 16.678], [3.926, 3.018, 14.507], [7.084, 2.648, 17.565], [5.321, 8.292, 15.221], [0.773, 4.742, 16.967], [4.366, 2.846, 17.884], [3.649, 8.331, 15.691], [8.2, 7.794, 17.878], [0.512, 0.942, 14.143], [1.311, 6.91, 16.029], [10.197, 6.402, 18.932], [7.051, 3.726, 12.646], [5.969, 4.239, 15.936], [9.603, 10.219, 16.91], [5.855, 2.894, 18.84], [2.437, 6.412, 18.268], [8.375, 6.636, 13.757]]}, "structure_after_r2SCAN": {"cell_angstrom": [10.5, 10.5, 30.0], "elements": "O O Si O Si Si Si O O O O Si O O O O O O O Si O Si O Si O Si Si O O Si O Si O O O O O Si O O Si O Si Si O O Si O O O O Si Si O O O Si O Si O O O O O O O O Si O Si Si O O O O O Hf O O Hf Hf Hf O O Hf O O O O O Hf O O Hf Hf Hf Hf O O O O O Hf O Hf O O O Hf O O O O O O O Hf Hf Hf Hf Hf O Hf Hf O O O O O O Hf O O Hf O O O Hf O O Hf O O O O Ce O O O O O Ti O O Ti O O O O Ce O O Ti O Ti Ti O Ti", "tags": "101011100100100101101010100100100100001110111010000001001110011101100010112121111111211222211212121111211221211222221111112121111111211112211111111111111111111111111111", "positions_angstrom": [[3.504, 1.352, 10.275], [4.858, 1.587, 7.876], [4.83, 6.666, 9.743], [4.294, 5.002, 6.955], [10.142, 1.15, 11.054], [2.819, 0.545, 11.504], [2.272, 5.928, 16.728], [9.667, 4.363, 6.359], [8.791, 8.791, 8.502], [1.189, 0.653, 11.329], [9.619, 6.216, 8.022], [8.195, 3.984, 6.98], [3.909, 5.528, 10.417], [8.882, 0.385, 5.408], [7.023, 5.058, 6.624], [10.169, 2.621, 10.344], [2.601, 3.229, 6.143], [3.033, 1.176, 13.007], [7.437, 5.471, 12.938], [2.325, 1.642, 6.244], [8.41, 0.567, 17.82], [7.65, 1.052, 6.254], [3.452, 9.573, 11.498], [9.894, 7.629, 8.759], [3.536, 0.702, 15.691], [5.708, 5.776, 7.211], [1.197, 8.036, 6.483], [1.291, 5.68, 10.917], [0.794, 8.129, 8.08], [0.125, 5.529, 6.929], [5.272, 7.689, 10.927], [8.999, 10.402, 8.508], [2.305, 1.253, 7.847], [3.049, 7.134, 12.266], [0.942, 1.291, 5.501], [7.701, 0.554, 7.806], [5.988, 5.991, 8.799], [3.509, 1.893, 8.754], [5.345, 3.594, 12.303], [5.053, 8.564, 13.398], [2.76, 5.71, 11.543], [0.524, 9.231, 5.63], [4.08, 1.374, 14.312], [4.215, 8.252, 12.065], [9.461, 1.031, 12.522], [8.339, 3.732, 8.576], [5.059, 5.412, 15.568], [3.242, 3.494, 8.763], [4.696, 9.592, 7.32], [5.389, 7.23, 6.55], [7.774, 2.646, 6.201], [4.857, 0.524, 6.618], [4.173, 8.086, 7.227], [9.296, 5.062, 10.663], [3.883, 7.493, 8.721], [3.593, 0.827, 5.635], [8.885, 3.617, 10.102], [9.169, 0.099, 15.136], [10.3, 6.191, 11.21], [1.544, 5.079, 7.589], [6.196, 0.616, 5.72], [4.674, 5.529, 13.995], [3.64, 5.227, 16.304], [10.035, 7.521, 10.342], [0.556, 6.672, 5.862], [9.269, 0.246, 10.049], [10.014, 6.594, 12.735], [10.387, 0.167, 5.988], [2.803, 8.039, 6.367], [2.924, 4.26, 7.358], [4.211, 4.112, 13.322], [10.269, 0.291, 7.598], [5.292, 2.881, 20.967], [8.679, 1.107, 21.674], [6.286, 4.655, 22.678], [10.526, 8.623, 16.594], [2.012, 6.402, 23.655], [5.246, 6.41, 21.222], [8.919, 5.927, 15.292], [1.853, 6.44, 19.965], [8.017, 3.797, 16.054], [3.67, 1.196, 17.811], [7.753, 8.379, 13.867], [8.67, 8.166, 21.7], [9.697, 1.153, 23.432], [8.522, 5.182, 17.632], [10.138, 2.928, 18.827], [6.285, 1.155, 22.685], [8.483, 2.903, 23.779], [3.341, 8.153, 23.616], [7.174, 6.407, 22.06], [5.521, 0.726, 18.504], [0.685, 8.174, 20.516], [2.012, 9.899, 23.658], [4.262, 8.159, 21.751], [7.175, 2.904, 22.06], [1.701, 2.965, 19.973], [8.481, 6.397, 23.775], [7.898, 6.481, 20.0], [7.731, 3.046, 11.073], [0.771, 0.72, 16.508], [10.305, 9.914, 18.911], [9.698, 4.653, 23.42], [2.759, 10.002, 21.81], [6.795, 6.526, 18.221], [3.337, 1.151, 23.606], [0.26, 2.895, 22.716], [1.602, 2.796, 15.096], [7.175, 9.905, 22.063], [6.471, 9.677, 16.013], [2.796, 6.374, 21.831], [8.48, 9.899, 23.786], [0.259, 6.4, 22.719], [0.259, 9.899, 22.728], [6.284, 8.155, 22.687], [0.972, 4.648, 24.492], [4.224, 4.671, 21.689], [4.248, 1.133, 21.748], [6.751, 9.8, 18.138], [9.236, 4.619, 19.64], [9.992, 6.66, 16.872], [6.022, 4.859, 18.898], [9.697, 8.153, 23.428], [9.319, 8.19, 19.761], [3.339, 4.655, 23.604], [5.803, 8.143, 18.593], [2.071, 2.526, 18.013], [3.219, 1.134, 19.858], [5.526, 0.814, 13.853], [7.837, 2.869, 20.054], [2.029, 9.12, 16.092], [5.247, 9.912, 21.23], [0.971, 1.153, 24.502], [9.281, 1.214, 19.693], [0.685, 1.183, 20.43], [0.602, 4.676, 20.41], [3.132, 8.197, 20.078], [2.011, 2.9, 23.653], [0.97, 8.147, 24.5], [7.827, 9.836, 19.986], [1.833, 9.839, 19.903], [3.079, 4.626, 19.976], [8.67, 4.672, 21.652], [2.793, 2.85, 21.8], [9.701, 2.734, 15.92], [7.546, 10.66, 13.906], [5.909, 6.742, 16.083], [2.496, 9.903, 17.95], [2.834, 4.441, 12.548], [1.442, 9.776, 14.309], [7.687, 2.744, 14.084], [0.827, 2.994, 16.676], [4.095, 2.985, 14.461], [7.276, 2.768, 17.479], [5.462, 8.392, 15.206], [0.949, 4.913, 16.885], [4.572, 2.953, 17.766], [3.863, 8.402, 15.858], [8.386, 7.942, 17.787], [0.626, 1.129, 14.192], [1.528, 7.011, 15.769], [10.317, 6.487, 18.897], [7.112, 3.702, 12.659], [6.148, 4.295, 15.7], [9.804, 10.283, 16.943], [6.02, 3.055, 18.757], [2.456, 6.693, 18.11], [8.476, 6.729, 13.701]]}, "run_times": ["melt and quench of 2 cells with the learned potential PET-MAD, 64 runs (168 atoms): 2,931 to 5,860 s each on 4 vCPUs (AMD EPYC).", "r²SCAN relaxation, 128 runs (168 atoms): 215 to 11,271 s each on 16 vCPUs (AMD EPYC, Intel Xeon).", "HSE06 single point, 4 runs (168 atoms): 455 to 694 s each on 16 vCPUs (AMD EPYC)."]}